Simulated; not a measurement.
{"formula": "C18H14AuCl2PS", "space_group": "P-1", "property": "effective masses", "method": {"name": "r²SCAN+rVV10 without spin–orbit coupling or phonons, as the bare bands' conductivity masses, averaged over each edge's carriers at 300 K", "program": "The DFT code and BoltzTraP2 26.3.1"}, "notes": ["A carrier's mass is the harmonic mean over directions.", "The distance to the next band is the least at one k-point, among the states within 0.1 eV of the edge.", "A density-of-states mass gives the effective density of states at 300 K, and can lie under the conductivity mass where a band isn't parabolic.", "Spin–orbit coupling on its heavy atoms can change the masses markedly.", "Values are capped at 50 mₑ. A heavier mass is only rough, and the interpolation's noise can make it far too light.", "Coordinates of k are in the reciprocal axes of the conventional cell.", "The remaining notes are on the crystal's structure and ground state.", "In a crystal of molecules, the gap in r²SCAN+rVV10 was typically 35 to 45% narrower than by G₀W₀ in our tests."], "structure": {"cell": {"a": 7.953, "b": 9.09, "c": 12.416, "alpha": 98.8, "beta": 102.9, "gamma": 89.2}, "sites": [["Au", "2i", 0.1464, 0.1403, 0.1863], ["C", "2i", 0.1125, 0.3384, 0.6122], ["C", "2i", 0.1202, 0.2735, 0.7081], ["C", "2i", 0.119, 0.8087, 0.1605], ["C", "2i", 0.131, 0.6602, 0.1136], ["C", "2i", 0.1684, 0.9264, 0.1118], ["C", "2i", 0.1917, 0.628, 0.0164], ["C", "2i", 0.2115, 0.8639, 0.4072], ["C", "2i", 0.2303, 0.8916, 0.015], ["C", "2i", 0.2352, 0.9879, 0.4907], ["C", "2i", 0.2394, 0.441, 0.6107], ["C", "2i", 0.2407, 0.7432, 0.9675], ["C", "2i", 0.2563, 0.3098, 0.8018], ["C", "2i", 0.3157, 0.7395, 0.4198], ["C", "2i", 0.3599, 0.9863, 0.5886], ["C", "2i", 0.3732, 0.4788, 0.7041], ["C", "2i", 0.3819, 0.4127, 0.7993], ["C", "2i", 0.4392, 0.7389, 0.5182], ["C", "2i", 0.4592, 0.8611, 0.6028], ["P", "2i", 0.0406, 0.858, 0.2846], ["H", "2i", 0.0079, 0.3106, 0.5392], ["H", "2i", 0.0934, 0.5708, 0.1527], ["H", "2i", 0.157, 0.0851, 0.4782], ["H", "2i", 0.2001, 0.513, 0.9794], ["H", "2i", 0.2317, 0.4914, 0.5362], ["H", "2i", 0.263, 0.2585, 0.8761], ["H", "2i", 0.2701, 0.979, 0.9753], ["H", "2i", 0.2874, 0.7188, 0.8911], ["H", "2i", 0.299, 0.6436, 0.3542], ["H", "2i", 0.3796, 0.083, 0.6534], ["H", "2i", 0.4719, 0.56, 0.7042], ["H", "2i", 0.487, 0.4423, 0.8716], ["H", "2i", 0.4461, 0.1414, 0.3199], ["H", "2i", 0.5218, 0.644, 0.5294], ["S", "2i", 0.0603, 0.9363, 0.7278], ["Cl", "2i", 0.1281, 0.3801, 0.2919], ["Cl", "2i", 0.342, 0.2354, 0.0989]], "relaxed_in": "r²SCAN+rVV10", "starting_structure": "a measured one from the Crystallography Open Database"}, "values": {"electron_mass_mₑ": 16, "electron_masses_by_direction_mₑ": {"at 15° from [10−1]": 8.6, "at 9° from b": 19, "at 20° from the normal to the bc plane": 43}, "electron_density_of_states_mass_mₑ": 11, "effective_density_of_conduction_states_at_300_K_per_cm3": 8.8e+20, "conduction_bottom_at": "near k = (0.25, 0.11, 0.33)", "distance_to_the_next_conduction_band_eV": 0.0, "hole_mass_mₑ": 18, "hole_masses_by_direction_mₑ": {"at 18° from b": 10, "at 11° from [1−1−1]": 18, "at 20° from [101]": "over 50"}, "hole_density_of_states_mass_mₑ": 8.6, "effective_density_of_valence_states_at_300_K_per_cm3": 6.3e+20, "valence_top_at": "Γ", "distance_to_the_next_valence_band_eV": 0.0}, "ground_state": {"method": "r²SCAN+rVV10", "program": "dft", "energy_above_hull_meV_per_atom": 168, "magnetic_order": "none"}, "notes_on_the_results": {"notes": ["Holes, whose edge lies at Γ: 10.3 mₑ at 18° from b, 17.7 at 11° from [1−1−1] and 81 at 20° from [101], with a harmonic mean of 18.1. Their density-of-states mass, with all bands and valleys, is 8.59 mₑ. At the edge's own wavevector, the next band lies 0.10 eV lower. Among the states within 0.1 eV of the edge, that vertical distance falls to zero."], "on_the_method": {"known_error": "We have no test on crystals of molecules or on bands as narrow as its electrons' and holes', whose masses depend strongly on the functional, and whose real carriers often hop as small polarons."}}, "run_times": {"this_property": ["r²SCAN+rVV10 single point with band energies, 6 runs (74 atoms, 12 k-points): from 11 s (bands at 1 k-point) to 3.9 min (bands at 320 k-points) on 16 vCPUs, summing to 8.9 min.", "BoltzTraP2, band interpolation and Boltzmann transport (74 atoms, 11 bands, 265 irreducible k-points): 5 s on 4 vCPUs (AMD EPYC).", "Together these used 2.4 vCPU-hours."]}}